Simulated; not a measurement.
{"formula": "Ti3Rh4Zn", "space_group": "P4/mmm", "property": "optical response and colour of a metal", "method": {"name": "r²SCAN", "program": "dft", "known_error": "In our tests on 21 metals, its reflectance near 633 nm missed the measured one by 4 percentage points in the median, but by 19 to 28 in copper, TiN and AuAl₂, and in an earlier test by 38 in VN."}, "notes": ["The spectrum is that of independent particles, without local fields or spin–orbit coupling. The free electrons' damping isn't calculated, but taken as 0.1 eV. The transitions between bands are smeared by 0.1 eV, and their lifetimes, which would smooth peaks and dips, are left out.", "A reflectance is a flat surface's at normal incidence, and the colour is that of its mirror reflection in daylight. They and ε are means over polarisations. The film is free-standing and has that mean ε, and the sunlight is AM1.5G. The sphere is far smaller than the wavelength, and a value for a range is a mean over photon energy. The dip is the lowest clear local minimum from 390 to 750 nm, and its place is only rough.", "The lowest plasmon is taken as the first energy at which ε₁ rises through zero with an ε₂ under 2, or under 5 if that zero is sharp. The strongest peak of energy loss can lie far higher. Over 8 eV ε₁ often grazes zero, so the plasmon can be many eV wide, and another zero could have counted. Its energy hasn't been tested against measurement."], "structure": {"cell": {"a": 4.374, "c": 5.992}, "sites": [["Ti", "1a", 0, 0, 0], ["Ti", "1b", 0, 0, 0.5], ["Ti", "1c", 0.5, 0.5, 0], ["Rh", "4i", 0, 0.5, 0.2469], ["Zn", "1d", 0.5, 0.5, 0.5]], "relaxed_in": "r²SCAN", "starting_structure": "a calculated one from the Alexandria database"}, "values": {"unscreened_plasma_energy_of_free_electrons_eV": 4.01, "least_unscreened_plasma_energy_over_polarisations_eV": 2.47, "polarisation_of_plasmon_and_onset": "across c", "lowest_plasmon_eV": 10.92, "interband_onset_eV": null, "reflectance_percent": {"450 nm": 51, "550 nm": 47, "633 nm": 47, "650 nm": 46}, "permittivity_at_633_nm": {"ε1": 11, "ε2": 18}, "dip_in_reflectance": {"wavelength_nm": 660, "reflectance_percent": 46}, "interband_ε2": {"0.5 eV": 50, "0.75 eV": 32, "1 eV": 24, "1.25 eV": 24, "1.5 eV": 20, "2 eV": 18, "3 eV": 27, "5 eV": 11}, "colour_CIELAB": {"L*": 74, "a*": 1, "b*": -4, "C*": 4}, "sunlight_absorbed_by_an_opaque_piece_percent": 46, "daylight_through_a_10_nm_film_percent": 23, "width_of_hyperbolic_range_eV": 0.0, "absorption_of_a_small_sphere_in_water_um2_per_um3": {"400 to 700 nm": 8.2, "700 to 1350 nm": 5.8}, "mean_interband_ε2_from_800_to_2500_nm": 28}, "ground_state": {"method": "r²SCAN", "program": "dft", "energy_above_hull_meV_per_atom": 33, "magnetic_order": "none"}, "notes_on_the_results": {"notes": ["The free electrons' plasma energy is 4.01 eV (4.6 across c and 2.5 along c). The plasmon is given for light polarised across c, where the crystal conducts best. That polarisation's ε₁ first rises through zero at 1.16 eV, but with an ε₂ of 19 that is too damped to count as a plasmon. The lowest zero that is sharp, or has little loss, is the plasmon at 10.92 eV.", "Up to 8 eV, the mean ε₂ of the transitions between bands has a local peak of 28 at 3.1 eV. For light polarised across c, the ε₂ of the transitions between bands is already over 1 at 0.3 eV, the lowest energy that is looked at, so no onset is given. A clear window, in which it stays under 1 just above the plasmon, is looked for only where the plasmon lies under 5 eV.", "The absorption of a small sphere of it in water has no strong, clear peak between 0.5 and 5 eV, but rises to 41 μm² per μm³ by 5 eV. The sphere's plasmon needs ε₁ near −3.5 and a small ε₂.", "From 0.33 eV to 1.15 eV, ε₁ is negative for one polarisation and positive for another, and that is the widest of several such stretches. But to count as hyperbolic it has to be larger in size than ε₂ in both, and no such range is 0.05 eV wide. Within that stretch it comes nearest at 0.99 eV, where ε is −7.3 + 21i across c and 13 + 36i along c."]}, "run_times": {"this_property": ["r²SCAN single point with independent-particle optics (8 atoms, 490 k-points, 245-point k-mesh for the optics, 132 bands, k·p interpolation between the k-points): 69 s on 4 vCPUs (AMD EPYC)."]}}